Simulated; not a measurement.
{"formula": "CaAu2GeS4", "space_group": "I222", "property": "band gap under pressure", "method": {"name": "r²SCAN+rVV10, from cells of slightly less and more volume with the shape and atoms relaxed, at 0 K", "program": "dft", "known_error": "In our tests of r²SCAN on nine mostly stiff crystals without moments, the gap's dE/d ln V was on average 1.0 eV from the measured one and its dE/dP 7 meV per GPa, though a soft crystal's error per GPa can be many times that."}, "notes": ["Its molecules, chains or layers are only weakly bound to one another, so the modulus, and any slope per GPa, is rough.", "The slopes leave out spin–orbit coupling, which can change them.", "The remaining notes are on the crystal's structure and ground state.", "The gap in r²SCAN+rVV10 is typically 20 to 30% too narrow, by our tests."], "caution": "Some of these results are doubtful; see the notes after them.", "structure": {"cell": {"a": 6.297, "b": 6.92, "c": 8.454}, "sites": [["Ca", "2a", 0, 0, 0], ["Au", "4h", 0.5, 0.2836, 0], ["Ge", "2d", 0, 0.5, 0], ["S", "8k", 0.1973, 0.3074, 0.1552]], "relaxed_in": "r²SCAN+rVV10", "starting_structure": "a calculated one from the Alexandria database"}, "values": {"gap_slope_with_pressure_meV_per_GPa": -194, "gap_slope_with_log_volume_eV": 5.59, "least_direct_gap_slope_with_log_volume_eV": 4.48, "hydrostatic_bulk_modulus_GPa": 28.7}, "ground_state": {"method": "r²SCAN+rVV10", "program": "dft", "energy_above_hull_meV_per_atom": 59, "band_gap_eV": 1.2, "band_gap_with_spin_orbit_eV": 1.12, "magnetic_order": "none"}, "notes_on_the_results": {"notes": ["With 2% less and more volume (steps of 0.02 in ln V), and the shape and atoms relaxed, the pressure changes by +0.62 and −0.53 GPa, which is a bulk modulus of 28.7 GPa. Each 1% of volume changes a by 0.07%, b by 0.27% and c by 0.66%.", "The r²SCAN+rVV10 gap changes by −117 meV when squeezed and by +106 meV when stretched, so dE/d ln V is 5.59 eV and dE/dP is −194.4 meV per GPa.", "The least direct gap changes by −93 meV when squeezed and by +87 meV when stretched, so its dE/d ln V is 4.48 eV and its dE/dP is −156.0 meV per GPa.", "In this method a strain lowers the structure's energy, so it is mechanically unstable, and these results are for it with its symmetry kept."]}, "run_times": {"this_property": ["r²SCAN+rVV10 relaxation in a fixed cell, 6 runs (8 atoms, 6×6×6 k-mesh): from 9 s (1 step) to 15 s (3 steps) on 16 vCPUs (AMD EPYC), summing to 72 s.", "r²SCAN+rVV10 single point with band energies, 3 runs (8 atoms): from 14 s (48 k-points, bands at 43 k-points) to 16 s (4×4×4 k-mesh, bands at 55 k-points) on 4 vCPUs (AMD EPYC), summing to 45 s.", "Together these used 22 vCPU-minutes."]}}